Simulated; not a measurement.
{"formula": "Mo4O11", "space_group": "Pc", "property": "electric field gradients and quadrupole couplings", "method": {"name": "r²SCAN+U (U = 2.7 eV on Mo)", "program": "dft", "known_error": "In our tests on 74 crystals, none a known magnet or with a U, 83 quadrupole couplings lay typically 10% from the measured ones, but small ones can be far off, and in four salts with nearly degenerate d orbitals Fe's Mössbauer splittings were mostly 1.6 to 3 times too large."}, "notes": ["The gradients are for atoms at rest. Vzz is the tensor's principal value of largest size. A coupling is the size of eQVzz/h, for the isotope's tabulated quadrupole moment Q (Stone, IAEA, INDC(NDS)-0833, 2021). A site's number counts its element's sites in the structure's order.", "The gradients are those of the magnetic state, whose order, uneven filling of the orbitals or slight distortion can give a site a gradient or an asymmetry that the structure's symmetry forbids. Where it makes a site's atoms differ, the largest is given. An NQR line leaves out the hyperfine field of that order, which would split it.", "The remaining notes are on the crystal's structure and ground state.", "The gap in r²SCAN+U may be too narrow, but a U on Mo or W can also open a gap in a crystal that is really a metal.", "r²SCAN+U can choose the wrong magnetic order, or give one to a crystal that really has none.", "With a U, an order of the d orbitals can distort a crystal far more than it really does."], "caution": "The crystal's structure or ground state is in some doubt; see the notes after the results.", "structure": {"cell": {"a": 5.521, "b": 6.829, "c": 24.644, "beta": 90.13}, "sites": [["Mo", "2a", 0, 0.0521, 0], ["Mo", "2a", 0.0002, 0.4105, 0.1168], ["Mo", "2a", 0.4847, 0.3817, 0.9431], ["Mo", "2a", 0.4948, 0.2678, 0.5615], ["Mo", "2a", 0.5012, 0.4477, 0.295], ["Mo", "2a", 0.504, 0.1036, 0.1754], ["Mo", "2a", 0.9851, 0.1176, 0.3521], ["Mo", "2a", 0.9993, 0.2271, 0.7335], ["O", "2a", 0.0032, 0.0667, 0.4226], ["O", "2a", 0.0031, 0.4036, 0.681], ["O", "2a", 0.2082, 0.2634, 0.9554], ["O", "2a", 0.2224, 0.2741, 0.3346], ["O", "2a", 0.23, 0.0666, 0.7117], ["O", "2a", 0.2377, 0.4069, 0.5796], ["O", "2a", 0.2656, 0.0765, 0.5176], ["O", "2a", 0.2671, 0.2533, 0.1453], ["O", "2a", 0.2698, 0.3925, 0.7743], ["O", "2a", 0.4878, 0.2728, 0.242], ["O", "2a", 0.4969, 0.0897, 0.615], ["O", "2a", 0.5026, 0.4068, 0.4842], ["O", "2a", 0.504, 0.437, 0.8728], ["O", "2a", 0.7091, 0.2361, 0.3389], ["O", "2a", 0.7203, 0.2224, 0.9602], ["O", "2a", 0.7217, 0.4286, 0.5857], ["O", "2a", 0.738, 0.0924, 0.7158], ["O", "2a", 0.7624, 0.2309, 0.1523], ["O", "2a", 0.7644, 0.4247, 0.7773], ["O", "2a", 0.772, 0.1085, 0.5221], ["O", "2a", 0.9923, 0.2285, 0.052], ["O", "2a", 0.999, 0.0968, 0.8122]], "relaxed_in": "r²SCAN+U (U = 2.7 eV on Mo)", "starting_structure": "a calculated one from the Materials Project"}, "values": {"sites": {"Mo1": {"Vzz_1e21_V_per_m2": 6.47, "asymmetry": 0.71, "isotope": "95Mo", "quadrupole_coupling_size_MHz": 3.44, "highest_NQR_line_MHz": 0.956}, "Mo2": {"Vzz_1e21_V_per_m2": -5.54, "asymmetry": 0.57, "isotope": "95Mo", "quadrupole_coupling_size_MHz": 2.95, "highest_NQR_line_MHz": 0.837}, "Mo3": {"Vzz_1e21_V_per_m2": -3.24, "asymmetry": 0.18, "isotope": "95Mo", "quadrupole_coupling_size_MHz": 1.73, "highest_NQR_line_MHz": 0.514}, "Mo4": {"Vzz_1e21_V_per_m2": 5.83, "asymmetry": 0.52, "isotope": "95Mo", "quadrupole_coupling_size_MHz": 3.1, "highest_NQR_line_MHz": 0.887}, "Mo5": {"Vzz_1e21_V_per_m2": 6.79, "asymmetry": 0.27, "isotope": "95Mo", "quadrupole_coupling_size_MHz": 3.61, "highest_NQR_line_MHz": 1.07}, "Mo6": {"Vzz_1e21_V_per_m2": -7.82, "asymmetry": 0.5, "isotope": "95Mo", "quadrupole_coupling_size_MHz": 4.16, "highest_NQR_line_MHz": 1.19}, "Mo7": {"Vzz_1e21_V_per_m2": -3.14, "asymmetry": 0.27, "isotope": "95Mo", "quadrupole_coupling_size_MHz": 1.67, "highest_NQR_line_MHz": 0.494}, "Mo8": {"Vzz_1e21_V_per_m2": 6.85, "asymmetry": 0.33, "isotope": "95Mo", "quadrupole_coupling_size_MHz": 3.64, "highest_NQR_line_MHz": 1.07}, "O1": {"Vzz_1e21_V_per_m2": 5.04, "asymmetry": 0.09, "Vzz_axis": "towards a neighbouring Mo", "isotope": "17O", "quadrupole_coupling_size_MHz": 3.12, "highest_NQR_line_MHz": 0.935}, "O2": {"Vzz_1e21_V_per_m2": 3.14, "asymmetry": 0.47, "Vzz_axis": "at 17° to its shortest bond (to Mo)", "isotope": "17O", "quadrupole_coupling_size_MHz": 1.94, "highest_NQR_line_MHz": 0.56}, "O3": {"Vzz_1e21_V_per_m2": 4.09, "asymmetry": 0.08, "Vzz_axis": "towards a neighbouring Mo", "isotope": "17O", "quadrupole_coupling_size_MHz": 2.53, "highest_NQR_line_MHz": 0.758}, "O4": {"Vzz_1e21_V_per_m2": 4.01, "asymmetry": 0.18, "Vzz_axis": "towards a neighbouring Mo", "isotope": "17O", "quadrupole_coupling_size_MHz": 2.48, "highest_NQR_line_MHz": 0.74}, "O5": {"Vzz_1e21_V_per_m2": 2.69, "asymmetry": 0.56, "Vzz_axis": "towards a neighbouring Mo", "isotope": "17O", "quadrupole_coupling_size_MHz": 1.66, "highest_NQR_line_MHz": 0.473}, "O6": {"Vzz_1e21_V_per_m2": 2.73, "asymmetry": 0.68, "Vzz_axis": "at 23° to its shortest bond (to Mo)", "isotope": "17O", "quadrupole_coupling_size_MHz": 1.69, "highest_NQR_line_MHz": 0.471}, "O7": {"Vzz_1e21_V_per_m2": 3.21, "asymmetry": 0.44, "Vzz_axis": "at 17° to its shortest bond (to Mo)", "isotope": "17O", "quadrupole_coupling_size_MHz": 1.99, "highest_NQR_line_MHz": 0.576}, "O8": {"Vzz_1e21_V_per_m2": 3.58, "asymmetry": 0.56, "Vzz_axis": "towards a neighbouring Mo", "isotope": "17O", "quadrupole_coupling_size_MHz": 2.22, "highest_NQR_line_MHz": 0.63}, "O9": {"Vzz_1e21_V_per_m2": 3.11, "asymmetry": 0.46, "Vzz_axis": "at 14° to its shortest bond (to Mo)", "isotope": "17O", "quadrupole_coupling_size_MHz": 1.93, "highest_NQR_line_MHz": 0.557}, "O10": {"Vzz_1e21_V_per_m2": 4.06, "asymmetry": 0.29, "Vzz_axis": "at 14° to its shortest bond (to Mo)", "isotope": "17O", "quadrupole_coupling_size_MHz": 2.51, "highest_NQR_line_MHz": 0.742}, "O11": {"Vzz_1e21_V_per_m2": 3.99, "asymmetry": 0.33, "Vzz_axis": "towards a neighbouring Mo", "isotope": "17O", "quadrupole_coupling_size_MHz": 2.47, "highest_NQR_line_MHz": 0.726}, "O12": {"Vzz_1e21_V_per_m2": 4.24, "asymmetry": 0.22, "Vzz_axis": "at 13° to its shortest bond (to Mo)", "isotope": "17O", "quadrupole_coupling_size_MHz": 2.63, "highest_NQR_line_MHz": 0.781}, "O13": {"Vzz_1e21_V_per_m2": 5.2, "asymmetry": 0.09, "Vzz_axis": "towards a neighbouring Mo", "isotope": "17O", "quadrupole_coupling_size_MHz": 3.22, "highest_NQR_line_MHz": 0.964}, "O14": {"Vzz_1e21_V_per_m2": 4.2, "asymmetry": 0.08, "Vzz_axis": "towards a neighbouring Mo", "isotope": "17O", "quadrupole_coupling_size_MHz": 2.6, "highest_NQR_line_MHz": 0.779}, "O15": {"Vzz_1e21_V_per_m2": 4.05, "asymmetry": 0.15, "Vzz_axis": "towards a neighbouring Mo", "isotope": "17O", "quadrupole_coupling_size_MHz": 2.5, "highest_NQR_line_MHz": 0.748}, "O16": {"Vzz_1e21_V_per_m2": 2.32, "asymmetry": 0.72, "Vzz_axis": "at 18° to its shortest bond (to Mo)", "isotope": "17O", "quadrupole_coupling_size_MHz": 1.43, "highest_NQR_line_MHz": 0.397}, "O17": {"Vzz_1e21_V_per_m2": 2.89, "asymmetry": 0.52, "Vzz_axis": "at 23° to its shortest bond (to Mo)", "isotope": "17O", "quadrupole_coupling_size_MHz": 1.79, "highest_NQR_line_MHz": 0.512}, "O18": {"Vzz_1e21_V_per_m2": -2.8, "asymmetry": 0.21, "Vzz_axis": "at 74° to its shortest bond (to Mo)", "isotope": "17O", "quadrupole_coupling_size_MHz": 1.73, "highest_NQR_line_MHz": 0.516}, "O19": {"Vzz_1e21_V_per_m2": 2.99, "asymmetry": 0.52, "Vzz_axis": "at 19° to its shortest bond (to Mo)", "isotope": "17O", "quadrupole_coupling_size_MHz": 1.85, "highest_NQR_line_MHz": 0.53}, "O20": {"Vzz_1e21_V_per_m2": 2.96, "asymmetry": 0.55, "Vzz_axis": "towards a neighbouring Mo", "isotope": "17O", "quadrupole_coupling_size_MHz": 1.83, "highest_NQR_line_MHz": 0.522}, "O21": {"Vzz_1e21_V_per_m2": 3.38, "asymmetry": 0.21, "Vzz_axis": "at 18° to its shortest bond (to Mo)", "isotope": "17O", "quadrupole_coupling_size_MHz": 2.09, "highest_NQR_line_MHz": 0.623}, "O22": {"Vzz_1e21_V_per_m2": 4.17, "asymmetry": 0.27, "Vzz_axis": "at 14° to its shortest bond (to Mo)", "isotope": "17O", "quadrupole_coupling_size_MHz": 2.58, "highest_NQR_line_MHz": 0.764}}}, "ground_state": {"method": "r²SCAN+U", "program": "dft", "energy_above_hull_meV_per_atom": 6, "magnetic_order": "antiferromagnetic"}, "notes_on_the_results": {"notes": ["By Löwdin's projections, O1's p orbital along the axis of Vzz holds 1.53 electrons, and the two across it 1.67 each on average; O12's p orbital along the axis of Vzz holds 1.53 electrons, and the two across it 1.66 each on average; O13's p orbital along the axis of Vzz holds 1.53 electrons, and the two across it 1.67 each on average. These counts move charge from anions to cations, so they compare only between sites with like neighbours, and to about 0.03 electron. In our tests an imbalance of under 0.2 electron followed the gradient poorly.", "The remaining notes are on the crystal's structure and ground state.", "The crystal's relaxation began in space group Pna2_1 with 60 atoms in the primitive cell, and didn't keep that symmetry.", "The electrons with a U may settle in several states, and this is the lowest that a search found in this cell."]}, "run_times": {"this_property": ["r²SCAN+U single point with electric field gradients (120 atoms, 24 k-points, spin-polarised): 23 min on 16 vCPUs (AMD EPYC).", "r²SCAN+U single point (120 atoms, 24 k-points, spin-polarised): 4.7 min on 32 vCPUs (Intel Xeon).", "Together these used 8.6 vCPU-hours."]}}